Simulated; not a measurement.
{"formula": "Rb2NpTa3O12", "space_group": "R-3m", "property": "refractive index and optical absorption", "method": {"name": "r²SCAN by independent particles, moved to HSE06's gap, without excitons, local fields, phonons or spin–orbit coupling", "program": "dft", "known_error": "In our tests on 54 crystals with direct gaps over 1.2 eV, it missed the refractive index measured below the gap by 3% on average, while Abbe numbers were about a quarter too high, and absorption near the edge was often only half the measured."}, "notes": ["The onsets share the error of HSE06's gap. In our three tests on gaps that end in an empty f level, HSE06 without spin–orbit coupling lay 0 to 1.1 eV above the measured optical gap.", "Coordinates of k are in the reciprocal axes of the conventional cell.", "The remaining notes are on the crystal's structure and ground state.", "Where empty 5f levels set the gap, that in r²SCAN can be far narrower than a hybrid functional's, and we haven't tested it against measurement.", "With spin–orbit coupling a gap in r²SCAN is usually too narrow, so it needn't be nearer the real one than the gap without."], "caution": "Some of these results are doubtful; see the notes after them.", "values": {"refractive_index_at_long_wavelengths": 2.04, "electronic_permittivity": 4.16, "refractive_index_at_589_nm": 2.12, "refractive_index_at_589_nm_by_polarisation": {"across c": 2.12, "along c": 2.13}, "birefringence_at_long_wavelengths": 0.002, "birefringence_at_589_nm": 0.009, "abbe_number": null, "onset_of_direct_absorption_at_1_per_μm_eV": 3.37, "onset_above_band_gap_eV": 0.84, "onset_of_direct_absorption_at_10_per_μm_eV": 3.83, "direct_absorption_at_589_nm_per_μm": 0, "efficiency_of_an_ideal_solar_cell_0.5_μm_thick_by_direct_absorption_percent": 1.9}, "structure": {"cell": {"a": 7.39, "c": 18.759}, "sites": [["Rb", "6c", 0, 0, 0.3941], ["Np", "3a", 0, 0, 0], ["Ta", "9d", 0.5, 0, 0.5], ["O", "18h", 0.1255, 0.8745, 0.185], ["O", "18h", 0.1276, 0.8724, 0.9379]], "relaxed_in": "r²SCAN", "starting_structure": "a calculated one from the Alexandria database"}, "ground_state": {"method": "r²SCAN", "program": "dft", "energy_above_hull_meV_per_atom": 33, "magnetic_order": "none"}, "notes_on_the_results": {"notes": ["Every transition is moved up by 1.58 eV, which makes the least direct gap 2.52 eV, as in HSE06. That is also its band gap.", "The transition across r²SCAN's least direct gap, at a point near k = (0.08, 0.06, 1.45), is forbidden or nearly so: its Kane energy 2|p|²/m is under 0.01 eV. The first transition at that point whose mean Kane energy is 1 eV or more lies 2.71 eV higher.", "Direct absorption that is under 1 per μm, but can still matter in a thick piece, begins at the least direct gap of 2.52 eV.", "The polarisations' onsets lie close together: their spread, from where one reaches 1 per μm to where all do, is 0.03 eV.", "Up to 10 eV, the mean ε₂, smoothed by 0.1 eV, has peaks of 4.1 at 4.1 eV, 2.6 at 5.3 eV and 7.4 at 7.2 eV.", "The mean index rises by 0.0743 from 656 to 486 nm, for an Abbe number of 15.1, which doesn't count, since the crystal absorbs at or near those wavelengths.", "Sunlight (AM1.5G) offers 5.9 mA/cm² above the band gap of 2.52 eV, of which a film 500 nm thick on a mirror, with no reflection at its front, absorbs 1.0. With only the radiative loss of a perfect absorber with that gap, a film's efficiency would be 1.9%. That is as uncertain as the absorption near the edge.", "The shift exceeds the gap that it corrects, so the strength of the absorption near the edge is uncertain. With an empty 5f shell, the real absorption can begin far under HSE06's gap. UO₃'s begins about 1 eV under it (Wei et al., Chem. Sci. 16, 6744, 2025), and uranyl salts absorb from 2.5 eV (Skrodzki et al., Sci. Rep. 8, 11629, 2018), though our HSE06 gives UO₂F₂ a gap of 5.0 eV. If p, d or f levels of Np form a band edge, spin–orbit coupling mixes them, which can brighten a weak or forbidden transition, though not one that parity forbids. r²SCAN misplaces the f levels of Np, so the transitions from or to them are unreliable.", "Spin–orbit coupling, which is left out, narrows the least direct gap by 0.26 eV, and may move the onsets by as much."]}, "run_times": {"this_property": ["HSE06 single point with band energies (18 atoms, 4×4×4 k-mesh, bands at 3 k-points): 1.8 min on 16 vCPUs (Intel Xeon).", "r²SCAN single point with independent-particle optics, 2 runs (18 atoms, 5×5×5 k-mesh): 46 s (1 k-point for the optics, 52 empty bands) and 25 min (88 empty bands, k·p interpolation between the k-points) on 4 vCPUs (Intel Xeon).", "Together these used 2.2 vCPU-hours."]}}